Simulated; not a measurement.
{"material": "amorphous SiO₂/largely crystalline HfO₂ with an oxide layer of 75% Pb and 25% Sr", "family": "dipole layers between amorphous silica and largely crystalline hafnia", "design": {"dopant": "Pb", "codopant": "Sr", "share": 25}, "added_cations_1e14_per_cm2": {"Pb": 5.44, "Sr": 1.81}, "method": "Learned potentials made this structure. NEP89 quenched the two films, and PET-MAD relaxed them, and then, with every mass set to 25 u, melted the middle of the stack at 5000 K, held it at 3200 K for 4.5 ps, cooled it to 1400 K in 9 ps and then to 100 K, and relaxed it. r²SCAN at 500 eV (PAW, Γ point, dipole correction) then relaxed it for up to 12 steps, towards 0.12 eV/Å. Atoms tagged 0 stayed where the potentials put them, and those tagged 2 moved as one body. The undoped stacks' and crystalline oxides' values were calculated beforehand in the DFT code, with the same PAW files. A threshold shift is the vacuum step of a blank, which is the same stack with a layer of HfO₂, less this stack's.", "check_against_measurements": "This method missed its check: for six elements, differences between mean shifts were 0.32 V off, where 0.25 was allowed and predicting no change gives 0.44. That supports a large change's direction, and not its size. The other quantities are unchecked. No measured shift was compared for Pb. Measured with Sr alone, in other stacks: the most negative of five caps of unknown dose (Kirsch et al., Applied Physics Letters, 2008), whose shifts were 0.25 to 0.6 V in size (Sivasubramani et al., VLSI Symposium 2007).", "limits": "There is no silicon channel, gate metal or fixed charge, and the layer was put at the interface by hand. The potentials have no explicit long-range electrostatics. PET-MAD's energies favour large dipoles more than r²SCAN's do, so it probably exaggerates differences between layers. The slab's free faces can set its gap. The melt's height is fixed by an assumed volume for each oxide, which the added thickness mostly repeats.", "note": "This is one small glass. Its step scatters from glass to glass by 0.6 to 1.2 V, depending on the layer, so only the mean of many is a prediction. A state's shares are as the DFT code divides it among the atoms, and another division would give other shares.", "zero_of_the_shifts": "The blank only adds HfO₂ to HfO₂, which should shift nothing, yet its vacuum step lies 0.26 ± 0.05 V from that of the stack with no layer, for an unknown cause. So the zero of these shifts is unsure by about that much, and those from the blank were mostly more negative than the measured ones.", "threshold_shift_of_all_cells_V": {"mean": -1.01, "standard_error": 0.082, "cells": 128, "mean_from_the_stack_with_no_layer": -0.745}, "r2SCAN": {"vacuum_step_hafnia_less_silica_eV": -1.596, "slab_gap_eV": 3.104, "highest_filled_state_shares": {"O": 0.7, "Si": 0.04, "Hf": 0.0, "Sr": 0.0, "Pb": 0.26}, "lowest_empty_state_shares": {"O": 0.4, "Si": 0.02, "Hf": 0.03, "Sr": 0.02, "Pb": 0.52}, "threshold_shift_V": 0.628, "largest_force_left_eV_per_angstrom": 0.66, "dopants": {"Pb": {"effective_coordination_number": 3.43, "oxygen_bond_angstrom": 2.308, "share_of_its_oxygens_on_Si": 0.7, "share_of_its_oxygens_on_Hf": 0.4}, "Sr": {"effective_coordination_number": 5.12, "oxygen_bond_angstrom": 2.504, "share_of_its_oxygens_on_Si": 0.82, "share_of_its_oxygens_on_Hf": 0.36}}, "Si_O_Si_bridges": 39, "oxygens_on_one_Si": 18, "O_O_bonds": 0}, "structure_from_the_learned_potentials": {"cell_angstrom": [10.5, 10.5, 30.0], "elements": "O O O Si O O Si O O Si Si Si O O Si Si O Si O Si O Si Si Si O O Si O Si O O O Si Si O O Si O O Si O O Si O O O O O O O O O O Si O Si Si O O Si O O O O O O O O Si O O O O Hf Hf O O O O O O O O Hf Hf O O Hf O O O Hf O O O O Hf Hf O O O O Hf O Hf O O O Hf O Hf Hf O O O O O Hf Hf Hf O O O Hf Hf O O Hf O Hf O O O Hf O Hf O O O O Hf O Hf O Sr O O Pb Pb Pb O Pb Sr O Pb O O Pb O O", "tags": "0110111100111100010000100000110111010111101111010000110011100111100010102121122122212112121111111122221112222122121112211221221112222211211222111111111111111111", "positions_angstrom": [[9.99, 1.163, 5.557], [6.356, 1.934, 10.561], [5.62, 0.959, 12.853], [6.334, 0.602, 7.347], [10.456, 8.43, 9.52], [7.857, 5.632, 12.746], [8.268, 4.223, 12.125], [1.332, 9.092, 11.74], [8.33, 4.993, 8.049], [7.31, 4.896, 9.313], [10.421, 1.617, 9.422], [4.147, 8.503, 9.978], [7.354, 10.199, 11.335], [0.517, 2.677, 10.459], [10.016, 8.405, 7.937], [2.273, 7.023, 7.167], [2.165, 5.665, 6.269], [5.897, 10.026, 12.121], [5.89, 4.426, 8.633], [10.462, 2.546, 6.346], [2.137, 4.033, 8.338], [7.879, 7.685, 6.123], [3.532, 4.399, 12.102], [8.198, 4.75, 6.432], [9.816, 9.944, 7.437], [5.176, 10.099, 6.795], [4.969, 8.501, 7.017], [7.59, 0.715, 6.328], [6.008, 2.363, 12.115], [5.94, 8.858, 13.24], [8.616, 7.689, 7.561], [4.758, 3.351, 12.283], [0.704, 3.909, 11.439], [1.224, 9.34, 10.137], [2.608, 6.528, 8.692], [8.044, 4.074, 10.504], [9.007, 10.452, 6.112], [2.034, 3.683, 12.381], [3.526, 4.712, 10.51], [7.408, 0.775, 10.091], [0.966, 9.094, 17.104], [3.49, 7.952, 6.572], [3.665, 2.898, 17.186], [4.81, 9.739, 10.94], [8.9, 1.306, 9.886], [10.135, 7.411, 18.605], [8.546, 9.016, 5.36], [9.89, 4.032, 12.385], [6.987, 0.029, 8.712], [0.841, 7.789, 7.216], [8.214, 6.169, 5.59], [1.482, 3.083, 5.985], [6.987, 6.363, 9.846], [1.533, 9.148, 15.59], [6.249, 7.796, 6.279], [5.566, 3.624, 7.234], [2.343, 5.158, 9.508], [4.639, 3.214, 18.542], [0.838, 0.333, 9.677], [2.477, 4.132, 6.753], [10.492, 2.224, 7.929], [7.368, 3.004, 12.761], [4.042, 7.306, 10.978], [2.684, 9.099, 9.491], [2.2, 2.194, 17.482], [5.664, 2.043, 7.547], [4.088, 3.887, 6.606], [4.992, 8.235, 8.606], [8.846, 7.355, 17.567], [6.736, 4.058, 6.186], [1.007, 5.211, 10.483], [9.41, 3.754, 6.002], [3.546, 0.387, 22.626], [9.121, 0.414, 20.521], [2.133, 5.643, 23.111], [2.244, 4.039, 19.204], [2.371, 9.181, 20.949], [8.754, 2.145, 24.591], [8.756, 9.141, 24.592], [2.457, 5.681, 21.03], [1.018, 0.394, 22.826], [6.269, 3.895, 22.826], [0.696, 9.144, 24.638], [4.152, 10.374, 17.111], [10.05, 0.393, 24.218], [10.176, 3.746, 18.761], [0.85, 5.464, 17.058], [2.134, 9.143, 23.112], [0.122, 0.48, 18.923], [8.755, 5.645, 24.593], [2.27, 7.333, 19.058], [8.855, 3.954, 20.465], [7.63, 2.114, 21.005], [3.145, 9.447, 15.645], [7.711, 5.687, 20.993], [10.153, 9.084, 20.574], [3.785, 7.321, 20.476], [6.373, 2.071, 19.421], [8.797, 7.388, 22.634], [3.504, 9.141, 24.584], [8.798, 0.389, 22.635], [0.696, 2.144, 24.639], [1.177, 9.087, 19.155], [5.898, 9.412, 16.957], [1.093, 5.668, 19.043], [6.27, 0.396, 22.826], [3.544, 3.891, 22.628], [1.016, 3.893, 22.823], [4.797, 7.393, 24.213], [8.432, 5.914, 16.993], [7.386, 9.144, 23.119], [2.132, 2.144, 23.111], [4.932, 2.144, 20.833], [5.944, 2.144, 24.639], [4.95, 9.14, 20.825], [5.215, 0.391, 18.956], [2.837, 10.292, 18.732], [4.797, 0.392, 24.212], [10.05, 3.893, 24.217], [1.091, 2.293, 19.251], [2.37, 1.976, 20.822], [1.019, 7.393, 22.825], [6.271, 7.395, 22.828], [3.733, 3.897, 20.538], [4.797, 3.893, 24.212], [5.944, 5.643, 24.64], [5.01, 7.668, 18.849], [6.311, 9.133, 19.268], [7.732, 7.641, 18.786], [7.384, 2.145, 23.118], [3.502, 2.142, 24.582], [3.504, 5.645, 24.583], [0.697, 5.642, 24.638], [10.05, 7.393, 24.217], [3.662, 4.244, 16.315], [8.921, 7.341, 20.556], [3.546, 7.389, 22.627], [4.874, 5.493, 20.25], [7.624, 9.112, 20.932], [8.795, 3.892, 22.635], [7.385, 5.644, 23.12], [5.944, 9.146, 24.639], [3.791, 0.298, 20.551], [10.162, 5.658, 20.496], [3.415, 7.981, 13.034], [7.784, 0.473, 18.954], [7.42, 3.733, 18.98], [6.561, 7.968, 15.391], [10.277, 8.939, 13.266], [9.657, 4.178, 16.602], [10.102, 2.213, 20.738], [2.076, 4.933, 14.954], [9.537, 0.181, 16.781], [4.505, 1.672, 16.477], [5.884, 5.484, 18.21], [3.58, 5.547, 13.242], [1.358, 7.863, 14.582], [7.815, 7.399, 11.429], [0.591, 10.312, 14.894], [8.659, 8.485, 16.425]]}, "structure_after_r2SCAN": {"cell_angstrom": [10.5, 10.5, 30.0], "elements": "O O O Si O O Si O O Si Si Si O O Si Si O Si O Si O Si Si Si O O Si O Si O O O Si Si O O Si O O Si O O Si O O O O O O O O O O Si O Si Si O O Si O O O O O O O O Si O O O O Hf Hf O O O O O O O O Hf Hf O O Hf O O O Hf O O O O Hf Hf O O O O Hf O Hf O O O Hf O Hf Hf O O O O O Hf Hf Hf O O O Hf Hf O O Hf O Hf O O O Hf O Hf O O O O Hf O Hf O Sr O O Pb Pb Pb O Pb Sr O Pb O O Pb O O", "tags": "0110111100111100010000100000110111010111101111010000110011100111100010102121122122212112121111111122221112222122121112211221221112222211211222111111111111111111", "positions_angstrom": [[9.99, 1.163, 5.557], [6.405, 1.936, 10.532], [5.527, 1.105, 12.811], [6.334, 0.602, 7.347], [10.434, 8.443, 9.51], [7.775, 5.548, 12.83], [8.277, 4.219, 12.132], [1.138, 9.099, 11.709], [8.33, 4.993, 8.049], [7.31, 4.896, 9.313], [10.421, 1.568, 9.403], [4.189, 8.566, 9.977], [7.218, 10.146, 11.395], [0.459, 2.632, 10.469], [10.016, 8.405, 7.937], [2.273, 7.023, 7.167], [2.165, 5.665, 6.269], [5.699, 10.143, 12.137], [5.89, 4.426, 8.633], [10.462, 2.546, 6.346], [2.137, 4.033, 8.338], [7.879, 7.685, 6.123], [3.528, 4.445, 12.082], [8.198, 4.75, 6.432], [9.816, 9.944, 7.437], [5.176, 10.099, 6.795], [4.969, 8.501, 7.017], [7.59, 0.715, 6.328], [6.028, 2.438, 12.056], [5.44, 9.103, 13.34], [8.616, 7.689, 7.561], [4.851, 3.514, 12.209], [0.701, 3.877, 11.406], [1.189, 9.346, 10.112], [2.608, 6.528, 8.692], [8.03, 4.075, 10.516], [9.007, 10.452, 6.112], [2.058, 3.647, 12.31], [3.522, 4.806, 10.5], [7.402, 0.708, 10.128], [0.252, 8.711, 16.66], [3.49, 7.952, 6.572], [3.173, 2.571, 16.811], [4.707, 9.892, 10.861], [8.94, 1.139, 9.934], [9.425, 6.971, 18.159], [8.546, 9.016, 5.36], [9.912, 4.065, 12.384], [6.987, 0.029, 8.712], [0.841, 7.789, 7.216], [8.214, 6.169, 5.59], [1.482, 3.083, 5.985], [7.057, 6.392, 9.78], [0.823, 8.836, 15.164], [6.249, 7.796, 6.279], [5.566, 3.624, 7.234], [2.325, 5.158, 9.488], [4.043, 2.876, 18.218], [0.926, 0.336, 9.582], [2.477, 4.132, 6.753], [10.492, 2.224, 7.929], [7.416, 2.95, 12.742], [4.307, 7.402, 11.041], [2.664, 8.983, 9.572], [1.858, 1.61, 17.115], [5.664, 2.043, 7.547], [4.088, 3.887, 6.606], [4.992, 8.235, 8.606], [8.13, 6.925, 17.15], [6.736, 4.058, 6.186], [0.989, 5.186, 10.457], [9.41, 3.754, 6.002], [2.815, -0.078, 22.19], [8.39, -0.046, 20.071], [1.402, 5.179, 22.675], [1.559, 3.548, 18.739], [1.633, 8.709, 20.525], [8.023, 1.68, 24.155], [8.025, 8.676, 24.156], [1.709, 5.214, 20.572], [0.287, -0.071, 22.39], [5.538, 3.43, 22.39], [-0.035, 8.68, 24.202], [3.363, 10.226, 16.725], [9.319, -0.072, 23.782], [9.531, 3.281, 18.324], [0.157, 4.999, 16.613], [1.403, 8.679, 22.676], [-0.623, 0.045, 18.449], [8.024, 5.18, 24.157], [1.543, 6.879, 18.612], [8.182, 3.492, 20.021], [6.93, 1.648, 20.58], [2.381, 9.367, 15.184], [6.996, 5.225, 20.538], [9.421, 8.64, 20.126], [3.05, 6.883, 20.039], [5.67, 1.637, 19.011], [8.066, 6.923, 22.198], [2.773, 8.676, 24.148], [8.067, -0.076, 22.199], [-0.036, 1.68, 24.203], [0.449, 8.63, 18.713], [5.058, 9.073, 16.622], [0.395, 5.189, 18.621], [5.539, -0.069, 22.39], [2.814, 3.426, 22.192], [0.286, 3.429, 22.387], [4.066, 6.929, 23.777], [7.741, 5.493, 16.552], [6.655, 8.68, 22.683], [1.401, 1.68, 22.675], [4.22, 1.712, 20.448], [5.212, 1.679, 24.203], [4.214, 8.699, 20.39], [4.452, 0.008, 18.573], [2.084, 9.852, 18.345], [4.066, -0.072, 23.776], [9.319, 3.428, 23.781], [0.409, 1.81, 18.83], [1.639, 1.521, 20.41], [0.288, 6.928, 22.389], [5.54, 6.93, 22.392], [3.04, 3.467, 20.114], [4.066, 3.428, 23.776], [5.213, 5.178, 24.204], [4.29, 7.196, 18.43], [5.54, 8.708, 18.811], [6.998, 7.208, 18.348], [6.653, 1.68, 22.682], [2.772, 1.677, 24.146], [2.773, 5.18, 24.147], [-0.034, 5.178, 24.202], [9.319, 6.928, 23.781], [3.045, 3.982, 16.08], [8.18, 6.895, 20.117], [2.816, 6.924, 22.19], [4.163, 5.078, 19.9], [6.89, 8.66, 20.492], [8.064, 3.427, 22.199], [6.654, 5.18, 22.684], [5.213, 8.681, 24.203], [3.057, -0.146, 20.14], [9.44, 5.211, 20.038], [3.066, 8.053, 12.952], [7.045, 0.023, 18.511], [6.802, 3.24, 18.532], [5.823, 7.669, 15.115], [9.808, 8.378, 12.715], [8.931, 3.752, 16.139], [9.421, 1.746, 20.295], [1.57, 4.958, 14.698], [8.718, -0.205, 16.292], [4.119, 1.433, 16.1], [5.241, 5.073, 17.831], [3.479, 5.626, 13.166], [0.868, 7.487, 14.229], [6.755, 7.178, 11.686], [-0.256, 9.818, 14.409], [7.913, 8.085, 16.044]]}, "run_times": ["melt and quench of 2 cells with the learned potential PET-MAD, 64 runs (160 atoms): 2,044 to 4,398 s each on 4 vCPUs (AMD EPYC, Intel Xeon).", "r²SCAN relaxation, 128 runs (160 atoms): 132 to 1,260 s each on 16 vCPUs (AMD EPYC, Intel Xeon).", "HSE06 single point, 4 runs (160 atoms): 402 to 963 s each on 16 vCPUs (AMD EPYC, Intel Xeon)."]}